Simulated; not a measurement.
{"step": "CH2CHCH2* → CH2CHCH* + H*", "face": "MnP-type RhSi(011)", "about": "Part of a network of reactions for the thermal atomic layer deposition of RhSi on itself. The slab was cut from the crystal at rev-vdW-DF2's lattice (a = 5.570, b = 3.107, c = 6.393 Å), and is 7.0 Å thick, with its lowest 50% of atoms held and Si outermost. In rev-vdW-DF2 it had the lowest surface energy of 38 endings of 9 low-index faces that aren't polar, each in its smallest cell, at chemical potentials midway between those of the film's equilibria with its two neighbouring solids. In rev-vdW-DF2's tests of this slab with Cl, CO and an adatom, a finer k-mesh than the energies' moved an energy of adsorption by up to 0.02 eV (1.2%), and more held layers by 0.05 eV (3.8%), where the percentages are of those energies' mean size. The film is taken to be this form of the crystal, though it may grow in another, or be amorphous.", "method": "Plane-wave PAW DFT in our DFT code. rev-vdW-DF2 made the structures and vibrations, from starts that learned potentials proposed, and r²SCAN+rVV10, optB88-vdW and RPBE are single points on those structures. optB88-vdW is close kin to rev-vdW-DF2, so their agreement shows little, and RPBE has no dispersion, so it binds large fragments too weakly. A star marks what is adsorbed. Each fragment is alone in its cell on a clean face, where a film that grows is crowded and rough. Energies are electronic, with no zero-point energy unless they say so. The slab is Rh48Si48, with its lowest 48 atoms held, in a cell of 1.58 nm² by 25 Å, with a dipole correction. Its k-mesh is 2×2 shifted for structures and 2×2 shifted for energies, which are extrapolated from a Gaussian smearing of 0.2 eV. Each energy had a search for lower electronic states. rev-vdW-DF2's also tested for a magnet, and the other methods have spin only where it found one. Wavenumbers are with the slab held still, so by the reduced mass the stretch of a bond to one of its atoms is too low, by up to about half where that atom is much the lighter. Reactants and products are each at their lowest found, and apart, from runs that aren't among those timed here. Atoms count as bonded within 1.22 times the sum of their covalent radii plus 0.1 Å, and hollows of different stacking aren't told apart.", "search": "The learned potential PET-MAD began 18 scans and 40 guesses with the bonds half made, and refined the lowest, which it also tried at 24 other places. Another learned potential climbed from 32 copies of the lowest tops. DFT tried 4 of the lowest paths, and a lower one may exist. Moves between sites and conformers are taken to be faster than the step. One calculator jumped between all these structures, which is the likely cause of any warning on its trajectory's energy.", "known_errors": ["Against 15 barriers of small molecules on Ru, Rh, Ir and NiAl, derived from measurements (three are those of functionals that match molecular beams, one of them RPBE), the mean absolute error was 0.41 eV (46% of the mean size) in rev-vdW-DF2, 0.50 (55%) in r²SCAN+rVV10, 0.35 (39%) in optB88-vdW and 0.16 (18%) in RPBE. On average rev-vdW-DF2 put the 7 from the gas 0.56 eV (77%) too low, the 5 splittings on the surface 0.29 eV (31%) too low and the 3 recombinations 0.28 eV (22%) too high. In rev-vdW-DF2, 29 differences between them of over 0.2 eV (0.87 on average) were 58% off, and 86% had the right sign. So rev-vdW-DF2 missed our pass mark (0.2 eV and 25%, with differences under 50% off and 85% right in sign). RPBE met it. Trends between faces are barely tested. No measured case had a halogen, a precursor or a large ligand, or was on Mo or a silicide.", "A random 162 steps were searched again on PET-MAD alone, about three times as hard and from another seed. In rev-vdW-DF2 its top was over 0.1 eV lower (about 14% of a typical barrier) in 24, and that much higher in 11. Only 10 of the lower ones were converged saddles that lead to the products, and those were at most 0.5 eV lower.", "As a test of the program alone, VASP made r²SCAN+rVV10 single points on the same structures for 1099 steps of smaller fragments without spin. Its barriers differed from our DFT code's by a mean 0.004 eV (0.6% of their mean size), and by at most 0.03."], "outcome": "The top is a saddle that was converged on DFT's forces, with a negative curvature along its mode. DFT relaxations from its two sides gave the structures before and after it. Those could stop at 0.05 eV/Å, so either may be a shelf and no true minimum.", "top_above_the_reactants_eV": {"rev-vdW-DF2": 0.94, "r²SCAN+rVV10": 0.99, "optB88-vdW": 0.97, "RPBE": 0.99, "range": "0.05 eV, 5% of their mean size (0.05 eV without RPBE)"}, "reaction_energy_eV": {"rev-vdW-DF2": 0.12, "r²SCAN+rVV10": 0.05, "optB88-vdW": 0.11, "RPBE": 0.23, "range": "0.18 eV, 141% of their mean size (0.07 eV without RPBE)", "signs": "agree"}, "rates": {"about": "By transition-state theory, at kT/h over the highest in free energy of the top and the two sides, with no tunnelling, diffusion or count of equivalent paths. Where two fragments meet, a constant is per site, and is to be multiplied by both coverages. The adsorbate's atoms vibrate harmonically on a rigid slab, with imaginary modes and those under 50 cm⁻¹ raised to that, which understates the entropy of what is loosely bound.", "°C": [200, 300, 400], "forward": {"rev-vdW-DF2_zero_point_change_to_the_top_eV": -0.11, "rev-vdW-DF2_prefactor_over_the_top_at_300_°C_per_s": "3.8e+12", "log10_rate_constant_per_s": {"rev-vdW-DF2": [3.6, 5.2, 6.3], "r²SCAN+rVV10": [3.1, 4.8, 5.9], "optB88-vdW": [3.4, 5.0, 6.2], "RPBE": [3.2, 4.8, 6.0], "range": [0.5, 0.4, 0.4], "range_without_RPBE": [0.5, 0.4, 0.4]}}, "backward": {"rev-vdW-DF2_zero_point_change_to_the_top_eV": -0.02, "rev-vdW-DF2_prefactor_over_the_top_at_300_°C_per_s": "1.4e+13", "log10_rate_constant_per_s": {"rev-vdW-DF2": [4.5, 6.1, 7.2], "r²SCAN+rVV10": [3.2, 5.0, 6.2], "optB88-vdW": [4.2, 5.8, 6.9], "RPBE": [5.3, 6.7, 7.7], "range": [2.1, 1.7, 1.5], "range_without_RPBE": [1.3, 1.1, 1.0]}}}, "in_rev-vdW-DF2": {"apart": {"CH2CHCH2*": "C to 1 Si (×2)", "CH2CHCH*": "C to 1 Rh and 1 Si; C to 1 Si", "H*": "H to 1 Si"}, "along_the_path": {"before": {"eV_against_the_top_on_the_structures_mesh": -0.88, "parting_C1–H2_Å": 1.1, "bonded": "C to 1 Si (×2)"}, "top": {"eV_against_the_top_on_the_structures_mesh": 0.0, "parting_C1–H2_Å": 1.19, "bonded": "C to 1 Si (×2)"}, "after": {"eV_against_the_top_on_the_structures_mesh": -0.69, "parting_C1–H2_Å": 2.81, "bonded": "C to 1 Si (×2); H to 1 Rh"}}, "at_the_top": {"bonds_to_the_slab_Å": {"C1–Si(s)": [1.93], "C6–Si(s)": [2.17]}, "own_bonds_Å": {"C1–H2": 1.19, "C1–H3": 1.1, "C1–C4": 1.44, "C4–H5": 1.1, "C4–C6": 1.41, "C6–H7": 1.1, "C6–H8": 1.1}, "bader_charge_e": -0.74, "bader_charges_e": {"C1": -0.67, "H2": 0.08, "H3": 0.05, "C4": 0.01, "H5": 0.04, "C6": -0.35, "H7": 0.06, "H8": 0.04}, "work_function_eV": {"clean": 4.84, "with_it": 4.42}, "largest_move_of_a_slab_atom_Å": 0.24, "wavenumbers_cm-1": "211i 102 146 190 282 373 408 588 686 814 923 949 1001 1049 1166 1219 1263 1377 1444 2011 2900 2989 3012 3049", "structure_Å": "C1 0.00 0.00 1.91; H2 -0.28 0.94 1.22; H3 -0.89 -0.16 2.53; C4 1.11 0.58 2.62; H5 0.84 1.20 3.48; C6 2.44 0.70 2.16; H7 2.91 -0.21 1.74; H8 3.13 1.27 2.80; Si(s) 0.07 -0.97 0.23; Si(s) 2.45 1.58 0.17"}}, "run_times": ["a search for a fragment's poses with the learned potential PET-MAD (104 atoms): 1,362 s on 16 vCPUs (Intel Xeon).", "a search for a step's saddles with the learned potential PET-MAD (104 atoms): 2,302 s on 16 vCPUs (Intel Xeon).", "rev-vdW-DF2 search for a saddle and its ends in our DFT code, with the learned potential PET-MAD choosing the steps, 2 runs (104 atoms): 611 to 1,744 s each on 16 vCPUs (AMD EPYC).", "rev-vdW-DF2 relaxation of a slab in our DFT code (96 atoms): 34 s on 16 vCPUs (AMD EPYC).", "rev-vdW-DF2 single point on a slab in our DFT code, with a search for lower electronic states, 3 runs (96 to 104 atoms): 30 to 428 s each on 16 vCPUs (AMD EPYC, Intel Xeon).", "r²SCAN+rVV10 single point on a slab in our DFT code, with a search for lower electronic states, 2 runs (96 to 104 atoms): 138 to 468 s each on 16 vCPUs (AMD EPYC, Intel Xeon).", "optB88-vdW single point on a slab in our DFT code, with a search for lower electronic states, 2 runs (96 to 104 atoms): 26 to 47 s each on 16 vCPUs (AMD EPYC).", "RPBE single point on a slab in our DFT code, with a search for lower electronic states, 2 runs (96 to 104 atoms): 19 to 71 s each on 16 vCPUs (AMD EPYC, Intel Xeon).", "searches for saddles and their ends with a learned potential, and not DFT (104 atoms): 21 s on one shared H100.", "rev-vdW-DF2 force constants of an adsorbate by finite differences in our DFT code, 2 runs (104 atoms): 705 to 765 s each on 16 vCPUs (AMD EPYC, Intel Xeon)."]}